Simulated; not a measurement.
{"formula": "RbSr(BH4)3", "space_group": "Pna2_1", "property": "refractive index and optical absorption", "method": {"name": "r²SCAN by independent particles, moved to HSE06's gap, without excitons, local fields, phonons or spin–orbit coupling", "program": "dft", "known_error": "In our tests on 54 crystals with direct gaps over 1.2 eV, it missed the refractive index measured below the gap by 3% on average, while Abbe numbers were about a quarter too high, and absorption near the edge was often only half the measured."}, "notes": ["The onsets share the error of HSE06's gap. In our tests on 19 crystals other than halides to which it gave over 6 eV, HSE06 missed the measured gap, mostly an edge of absorption, by 0.65 eV on average, and was usually too narrow.", "The remaining notes are on the crystal's structure and ground state.", "The gap in r²SCAN is typically 20 to 30% too narrow, by our tests."], "caution": "The crystal's structure or ground state is in some doubt; see the notes after the results.", "values": {"refractive_index_at_long_wavelengths": 1.58, "electronic_permittivity": 2.49, "refractive_index_at_589_nm": 1.59, "refractive_index_at_589_nm_by_polarisation": {"along a": 1.59, "along b": 1.6, "along c": 1.59}, "birefringence_at_long_wavelengths": 0.002, "birefringence_at_589_nm": 0.002, "abbe_number": 48, "onset_of_direct_absorption_at_1_per_μm_eV": 7.31, "onset_above_band_gap_eV": 0.16, "onset_of_direct_absorption_at_10_per_μm_eV": 7.55, "direct_absorption_at_589_nm_per_μm": 0, "efficiency_of_an_ideal_solar_cell_0.5_μm_thick_by_direct_absorption_percent": 0.0}, "structure": {"cell": {"a": 8.123, "b": 8.008, "c": 11.738}, "sites": [["Rb", "4a", 0.027, -0.0032, -0.052], ["Sr", "4a", 0.022, 0.4949, 0.2047], ["B", "4a", 0.0325, 0.5661, 0.4587], ["B", "4a", 0.1644, 0.1765, 0.6714], ["B", "4a", 0.3083, 0.6892, 0.7482], ["H", "4a", 0.062, 0.3468, 1.0139], ["H", "4a", 0.0211, 0.1989, 0.6452], ["H", "4a", 0.1359, 0.5023, 0.5204], ["H", "4a", 0.1035, 0.654, 0.3892], ["H", "4a", -0.0467, 0.4549, 0.4141], ["H", "4a", 0.0478, 0.1782, 0.2191], ["H", "4a", 0.2949, 0.791, 0.8256], ["H", "4a", 0.226, 0.7346, 0.6668], ["H", "4a", 0.2193, 0.2935, 0.726], ["H", "4a", 0.2524, 0.6582, 0.0852], ["H", "4a", 0.1702, 0.0503, 0.7293], ["H", "4a", 0.2336, 0.053, 0.2827]], "relaxed_in": "r²SCAN", "starting_structure": "a calculated one from the Materials Project"}, "ground_state": {"method": "r²SCAN", "program": "dft", "energy_above_hull_meV_per_atom": 0, "magnetic_order": "none"}, "notes_on_the_results": {"notes": ["Every transition is moved up by 0.80 eV, which makes the least direct gap 7.15 eV, as in HSE06. That is also its band gap.", "The transition across r²SCAN's least direct gap, at Γ, is weak: its Kane energy 2|p|²/m is 0.30 eV, as a mean over polarisations (0.00 along a, 0.05 along b and 0.86 along c). That is summed over the 4 transitions within about 0.03 eV of the lowest. The first transition at that point whose mean Kane energy is 1 eV or more lies 0.41 eV higher.", "Some polarisation reaches 1 per μm at 7.26 eV, and at 7.36 eV all of them do, a spread of 0.10 eV. By axis, it is first reached at 7.36 eV along a, 7.31 eV along b and 7.26 eV along c.", "Up to 14 eV, the mean ε₂, smoothed, has a peak of 4.2 at 9.6 eV.", "The remaining notes are on the crystal's structure and ground state.", "The crystal's relaxation moved far from the starting structure."]}, "run_times": {"this_property": ["HSE06 single point with band energies (68 atoms, 8 k-points, bands at 5 k-points): 42 s on 32 vCPUs (AMD EPYC).", "r²SCAN single point with independent-particle optics, 2 runs (68 atoms, 24 k-points): 25 s (1 k-point for the optics, 145 empty bands) and 4.8 min (207 empty bands) on 16 vCPUs (AMD EPYC).", "Together these used 1.8 vCPU-hours."]}}